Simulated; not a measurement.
{"formula": "Ni3PtAl4", "space_group": "R3", "property": "optical response and colour of a metal", "method": {"name": "r²SCAN", "program": "dft", "known_error": "In our tests on 21 metals, its reflectance near 633 nm missed the measured one by 4 percentage points in the median, but by 19 to 28 in copper, TiN and AuAl₂, and in an earlier test by 38 in VN."}, "notes": ["The spectrum is that of independent particles, without local fields or spin–orbit coupling. The free electrons' damping isn't calculated, but taken as 0.1 eV. The transitions between bands are smeared by 0.1 eV, and their lifetimes, which would smooth peaks and dips, are left out.", "A reflectance is a flat surface's at normal incidence, and the colour is that of its mirror reflection in daylight. They and ε are means over polarisations. The film is free-standing and has that mean ε, and the sunlight is AM1.5G. The sphere is far smaller than the wavelength, and a value for a range is a mean over photon energy. The dip is the lowest clear local minimum from 390 to 750 nm, and its place is only rough.", "The lowest plasmon is taken as the first energy at which ε₁ rises through zero with an ε₂ under 2, or under 5 if that zero is sharp. The strongest peak of energy loss can lie far higher. Over 8 eV ε₁ often grazes zero, so the plasmon can be many eV wide, and another zero could have counted. Its energy hasn't been tested against measurement."], "values": {"unscreened_plasma_energy_of_free_electrons_eV": 2.67, "polarisation_of_plasmon_and_onset": "none, as they are those of the mean ε", "lowest_plasmon_eV": 19.79, "interband_onset_eV": null, "reflectance_percent": {"450 nm": 50, "550 nm": 47, "633 nm": 44, "650 nm": 44}, "permittivity_at_633_nm": {"ε1": 5.6, "ε2": 15}, "dip_in_reflectance": {"wavelength_nm": 610, "reflectance_percent": 44}, "interband_ε2": {"0.5 eV": 17, "0.75 eV": 50, "1 eV": 41, "1.25 eV": 33, "1.5 eV": 27, "2 eV": 15, "3 eV": 16, "5 eV": 9.3}, "colour_CIELAB": {"L*": 74, "a*": -3, "b*": -3, "C*": 4}, "sunlight_absorbed_by_an_opaque_piece_percent": 46, "daylight_through_a_10_nm_film_percent": 25, "width_of_hyperbolic_range_eV": 0.0, "absorption_of_a_small_sphere_in_water_um2_per_um3": {"400 to 700 nm": 12, "700 to 1350 nm": 5.1}, "mean_interband_ε2_from_800_to_2500_nm": 36}, "structure": {"cell": {"a": 6.586, "c": 8.118}, "sites": [["Ni", "9b", 0.029, 0.7671, 0], ["Pt", "3a", 0, 0, 0.5268], ["Al", "3a", 0, 0, 0.2193], ["Al", "9b", 0.1019, 0.4019, 0.4384]], "relaxed_in": "r²SCAN", "starting_structure": "a calculated one from the Open Quantum Materials Database"}, "ground_state": {"method": "r²SCAN", "program": "dft", "energy_above_hull_meV_per_atom": 28, "magnetic_order": "none"}, "notes_on_the_results": {"notes": ["The free electrons' plasma energy is 2.67 eV (2.6 across c and 2.7 along c). The mean ε₁ first rises through zero at 0.38 eV, but with an ε₂ of 26 that is too damped to count as a plasmon. The lowest zero that is sharp, or has little loss, is the plasmon at 19.79 eV.", "Up to 8 eV, the mean ε₂ of the transitions between bands has local peaks of 49 at 0.8 eV and 20 at 2.4 eV. It is already over 1 at 0.3 eV, the lowest energy that is looked at, so no onset is given. A clear window, in which it stays under 1 just above the plasmon, is looked for only where the plasmon lies under 5 eV.", "At 633 nm, depending on the polarisation, it reflects 45% across c and 42% along c, a contrast of 2 points by the unrounded values.", "Between 0.5 and 5 eV, a small sphere of it in water absorbs with its most prominent peak at 1.80 eV, where its cross-section for each volume is 11 μm² per μm³ and ε is 1.2 + 14i for the polarisation that absorbs most. By 5 eV that cross-section has risen further, to 49. The sphere's plasmon needs ε₁ near −3.5 and a small ε₂.", "From 1.29 eV to 1.53 eV, ε₁ is negative for one polarisation and positive for another, and that is the widest of several such stretches. But to count as hyperbolic it has to be larger in size than ε₂ in both, and no such range is 0.05 eV wide. Within that stretch it comes nearest at 1.47 eV, where ε is 1.6 + 30i across c and −1.3 + 25i along c."]}, "run_times": {"this_property": ["r²SCAN single point with independent-particle optics (8 atoms, 648 k-points, 97 bands, k·p interpolation between the k-points): 1.9 min on 4 vCPUs (AMD EPYC)."]}}